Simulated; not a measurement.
{"formula": "MgSnN2", "space_group": "I-42d", "property": "relaxed structure and formation energy", "method": {"name": "r²SCAN", "program": "dft", "known_error": "On compounds other than oxides and halides in our tests, it missed measured formation enthalpies by 0.06 eV per atom and volumes by 1.6% on average. Its competing phases and elements may have used any of our builds. Put on one zero, their energies agreed within 0.13 meV per atom in nine of ten, but about one magnetic run in fifty ended in another state."}, "notes": ["A learned potential took the relaxation's first steps, and DFT finished it. No distortion of lower symmetry was looked for, except any that an order of spins or orbitals brings, so the crystal may be unstable against one.", "The values with spin–orbit coupling rest on a further run, with no atom moved. All the others leave it out.", "The hull is built from a list of measured and predicted phases of these elements, in the same method. Most of those were relaxed by a learned potential and then loosely by DFT, which in a few left the potential's cell as it was.", "The formation energy is relative to hcp Mg, grey Sn and N₂ molecules.", "The gap in r²SCAN is typically 20 to 30% too narrow, by our tests."], "values": {"formation_energy_eV_per_atom": -0.479, "energy_above_hull_meV_per_atom": 21, "cohesive_energy_eV_per_atom": 4.12, "band_gap_eV": 1.5, "gap_is_direct": true, "least_direct_gap_eV": 1.5, "density_g_per_cm3": 5.09, "volume_Å3_per_atom": 13.94, "magnetic_order": "none", "formation_energy_with_spin_orbit_eV_per_atom": -0.476, "band_gap_with_spin_orbit_eV": 1.5, "least_direct_gap_with_spin_orbit_eV": 1.5, "dimensions_of_bonding": 3, "is_polar": false, "nearest_neighbours_Å": {"Sn–N": 2.07, "Mg–N": 2.1}, "neighbours": {"Mg": "4 N at 2.10 Å [MgN₄ tetrahedron]", "Sn": "4 N at 2.07 Å [SnN₄ tetrahedron]", "N": "2 Sn at 2.07 Å and 2 Mg at 2.10 Å"}, "shortest_distances_of_other_pairs_Å": {"Mg–Mg": 3.4, "Mg–Sn": 3.4, "Sn–Sn": 3.4}, "lowest_mixture_of_other_formulas": [{"formula": "Mg3N2", "space_group": "Ia-3", "share_of_atoms": 0.417, "formation_energy_eV_per_atom": -0.922, "structure_is_from": "the Materials Project"}, {"formula": "N2", "space_group": "Pa-3", "share_of_atoms": 0.333, "formation_energy_eV_per_atom": -0.016, "structure_is_from": "the Materials Project"}, {"formula": "Sn", "share_of_atoms": 0.25}], "energy_above_that_mixture_meV_per_atom": -90}, "measured": ["Measured on MgSnN2 (alloy, Fm-3m): band gap 2.3 eV."], "structure": {"cell": {"a": 4.83, "c": 9.564}, "sites": [["Mg", "4a", 0, 0, 0], ["Sn", "4b", 0, 0, 0.5], ["N", "8d", 0.254, 0.25, 0.125]], "relaxed_in": "r²SCAN", "before_relaxation": {"source": "a calculated one from the Open Quantum Materials Database", "space_group": "I-42d", "cell": {"a": 4.843, "c": 9.586}, "sites": [["Mg", "4a", 0, 0, 0], ["Sn", "4b", 0, 0, 0.5], ["N", "8d", 0.2513, 0.25, 0.125]]}}, "notes_on_the_results": {"notes": ["Through its 4 N, Mg shares corners with 4 Mg (Mg–N–Mg 108°) and 8 Sn. Through its 4 N, Sn shares corners with 8 Mg and 4 Sn (Sn–N–Sn 110°).", "The crystal lies 21 meV per atom above another structure of this formula, one from the Materials Project in space group Pna2_1. That structure has a formation energy of −0.501 eV per atom and 13.9 Å³ per atom, and is listed with 16 atoms in its primitive cell. On its own mesh of k-points, that structure's gap is 1.6 eV in r²SCAN.", "No moments survive from a start with parallel spins.", "The band gap is direct, at Γ."]}, "run_times": {"relaxation_and_ground_state": ["The learned potential PET-MAD, first guess at the structure, which DFT may not use (8 atoms): 13 s on 4 vCPUs (AMD EPYC).", "r²SCAN single point, 3 runs (8 atoms): from 5 s (75 k-points, spin-polarised) to 9 s (400 k-points) on 4 vCPUs (AMD EPYC), summing to 20 s.", "r²SCAN relaxation (8 atoms, 75 k-points, 5 steps): 7 s on 4 vCPUs (AMD EPYC).", "r²SCAN single point with band energies, 2 runs (8 atoms, 75 k-points): 5 s (bands at 3 k-points) and 8 s (bands at 61 k-points) on 4 vCPUs (AMD EPYC).", "r²SCAN+SOC single point with band energies (8 atoms, 75 k-points, bands at 8 k-points): 7 s on 4 vCPUs (AMD EPYC).", "Together these used 4.0 vCPU-minutes."]}}